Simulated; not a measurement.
{"formula": "ThI2Cl2", "space_group": "C2/m", "property": "Bader charges", "method": {"name": "r²SCAN+rVV10, with Bader's analysis of the density", "program": "our DFT code", "known_error": "In our tests on over 100 crystals, our DFT code's and VASP's mean charges of an element differed by 0.01 e in the median, and by about 0.3 e at most, in perchlorates, where our DFT code's match a calculation with all the electrons."}, "notes": ["A Bader charge is not an oxidation state: in a salt it's usually smaller, and in an alloy it also counts how the atoms share the space.", "Our own script averages the atoms' charges, and gives any maximum of the density on a bond between two like atoms of a non-metal or metalloid to those atoms.", "The values leave out spin–orbit coupling.", "The remaining notes are on the crystal's structure and ground state.", "The gap of a halide in r²SCAN+rVV10 is typically 25 to 35% too narrow, by our tests.", "With spin–orbit coupling a gap in r²SCAN+rVV10 is usually too narrow, so it needn't be nearer the real one than the gap without."], "values": {"mean_charges_e": {"Th": 2.44, "I": -0.54, "Cl": -0.68}, "mean_basin_volumes_Å3": {"Th": 21.0, "I": 52.1, "Cl": 30.6}}, "structure": {"cell": {"a": 11.375, "b": 8.561, "c": 7.774, "beta": 92.63}, "sites": [["Th", "4i", 0.2036, 0, 0.4343], ["I", "4i", 0.0536, 0, 0.7625], ["I", "4i", 0.3381, 0, 0.1186], ["Cl", "8j", 0.1395, 0.3114, 0.3752]], "relaxed_in": "r²SCAN+rVV10", "starting_structure": "a calculated one, made by putting other elements into a structure from the Materials Project or the Crystallography Open Database and relaxing it with the learned potential PET-OMat"}, "ground_state": {"method": "r²SCAN+rVV10", "program": "our DFT code", "energy_above_hull_meV_per_atom": 29, "magnetic_order": "none"}, "run_times": {"this_property": ["Our DFT code, r²SCAN+rVV10 single point with Bader charges (10 atoms, 128 k-points): 15 s on 16 vCPUs (Intel Xeon)."]}}